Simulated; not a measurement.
{"formula": "Ca8In3", "space_group": "P-1", "property": "orbital make-up of the electronic states", "method": {"name": "r²SCAN, with Löwdin's projections of the states", "program": "our DFT code", "known_error": "In our tests on 61 crystals, our DFT code and VASP agreed within 0.05 eV on a centre and 1 point on a share nine times in ten, but another choice of orbitals often changes a share by 10 to 60% of itself, and typically moves a centre by 0.1 eV, or by 0.3 for an early metal's d and 0.7 for a metal's p."}, "notes": ["Our DFT code projects the states on free atoms' orbitals, made orthogonal by Löwdin's method, and our own script averages over energy, so counts and shares are approximate.", "A shell's centre is the mean energy of the middle 80% of its filled states, over all its element's atoms, and its marks are the means around their 10% and 90% points. Its count includes its share of the bonds, so a formally empty shell has one too.", "Energies are from the Fermi level, and states are counted down to −17 eV. A shell may have gaps between its marks, so its centre is a mean and needn't be a level. Weight in a distant band can pull a mark far out, and the centre too.", "Densities of states are of both spins, and are converged to about 5%, except beside narrow peaks and in dips. Those at the Fermi level are averaged over about 0.1 eV, so beside a steep edge they take in its tail.", "The rest of the states lies in shells that aren't named, such as most elements' outer s, or in no orbital, as between the atoms. Most metals' empty p shells aren't projected on, so their neighbours' counts and shares take in part of that weight.", "The empty d shell of Ca is projected on for the shares, and not for the counts.", "The d shell of Ca is wide enough to take in part of the neighbours' states, so its weight at the Fermi level can be too high.", "These states are calculated without spin–orbit coupling, which would split In 5p.", "The remaining notes are on the crystal's structure and ground state.", "r²SCAN can give a metal moments that are too large, or that the real one lacks, and can choose the wrong order."], "caution": "The crystal's structure or ground state is in some doubt; see the notes after the results.", "structure": {"cell": {"a": 9.583, "b": 9.661, "c": 9.727, "alpha": 69.79, "beta": 79.03, "gamma": 60.31}, "sites": [["Ca", "2i", 0.0208, 0.0994, 0.6479], ["Ca", "2i", 0.0454, 0.6219, 0.1103], ["Ca", "2i", 0.1215, 0.652, 0.7004], ["Ca", "2i", 0.2964, 0.0018, 0.1115], ["Ca", "2i", 0.3309, 0.2023, 0.3504], ["Ca", "2i", 0.3329, 0.2083, 0.7039], ["Ca", "2i", 0.3477, 0.731, 0.893], ["Ca", "2i", 0.4004, 0.5615, 0.3287], ["In", "1a", 0, 0, 0], ["In", "1g", 0, 0.5, 0.5], ["In", "2i", 0.3365, 0.34, 0.9736], ["In", "2i", 0.336, 0.8376, 0.5]], "relaxed_in": "r²SCAN", "starting_structure": "a calculated one from the Materials Project"}, "values": {"filled_shells": {"In 5s": {"electrons_per_atom": 1.6, "centre_eV": -5.36, "lower_mark_eV": -5.9, "upper_mark_eV": -3.2}, "In 5p": {"electrons_per_atom": 4.0, "centre_eV": -1.25, "lower_mark_eV": -2.5, "upper_mark_eV": -0.5}}, "states_at_the_fermi_level_per_eV_per_atom": 0.32, "mean_states_per_eV_per_atom_in_ranges_from_the_fermi_level": {"−1.5 to 0 eV": 0.69, "−0.3 to 0 eV": 0.23, "0 to 0.3 eV": 0.41, "0 to 1.5 eV": 0.91}, "shares_at_the_fermi_level_percent": {"Ca 3d": 62, "In 5p": 13, "the rest": 24}, "states_at_the_fermi_level_per_eV_per_atom_of_its_element": {"Ca 3d": 0.27, "In 5s": 0.003, "In 5p": 0.16}}, "ground_state": {"method": "r²SCAN", "program": "our DFT code", "energy_above_hull_meV_per_atom": 0, "magnetic_order": "ferromagnetic", "kind_of_order_is_decided_in_this_method": false}, "notes_on_the_results": {"notes": ["Within 1.5 eV of the Fermi level the density of states, per eV and atom and averaged over about 0.1 eV, is highest (1.40) at −0.65 eV. It stays above half of that from −1.08 to −0.43 eV. Within 1.5 eV of the Fermi level it is lowest (0.19) at −0.25 eV.", "The remaining notes are on the crystal's structure and ground state.", "An estimate puts this formula's other structure higher. It rests on a stored DFT result in VASP's r²SCAN, shifted by a fit to the scale of our DFT code's r²SCAN. Only the shift depends on a structure that a learned potential relaxed.", "The magnetic order is undecided, since no order with opposed spins was tried."]}, "run_times": {"this_property": ["Our DFT code, r²SCAN single point with density of states, 4 runs (22 atoms, 100 k-points, 8×8×8 k-mesh for the density of states, spin-polarised): 9.2 to 14 min each on 16 vCPUs (AMD EPYC), summing to 46 min.", "Of these, the runs added for the analysis of the shells (methods run: r²SCAN) used 6.0 vCPU-hours.", "Of these, the runs added for the analysis of the Fermi level (methods run: r²SCAN) used 6.2 vCPU-hours.", "A calculation may also rest on runs that weren't added for it."]}}